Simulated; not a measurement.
{"material": "amorphous Be₀.₆Y₀.₄O₁.₂ on GaN", "family": "amorphous insulators on GaN and silicon carbide", "design": {"channel": "GaN", "host": "Be", "guest": "Y", "share": 0.4, "nitrogen": 0}, "what": "one periodic stack of amorphous Be₀.₆Y₀.₄O₁.₂ and GaN(0001), with two interfaces", "formula": "Be36Ga120Y24H18N120O81", "method": "Quenched from the melt with the learned potential PET-MAD, and partly relaxed in r²SCAN with the channel's inner planes held. The barriers use this stack's line-up, HSE06 edges for the channel, and dielectric-dependent PBE0 edges for the vibrating glass. The channel is two mirrored halves, whose backs are capped with hydrogen and face each other across a gap.", "check_against_measurements": {"summary": "Barriers for holes were compared with 18 photoemission values from three groups, mostly of simple oxides on GaN. A change of insulator within one group's values was 0.63 eV off, against 1.03 eV for predicting no change, but among the metal oxides alone it was hardly better than predicting no change. Barriers for electrons failed the same check (1.6 eV off, no better than no change), and oxynitrides, the interface's own dipole and the other properties are unchecked.", "properties": {"barrier for holes": {"bar": "missed, with an error in a change of 0.63 eV, where 0.5 was allowed and predicting no change gives 1.03", "least_change_taken_as_resolved": "0.65 eV"}}, "failed": {"barrier for electrons": "an error in a change of 1.63 eV, against a bar of 0.50 and 1.60 for predicting no change"}}, "known_limit": "Against 12 measured cases on GaN and SiC, ten of this method's conduction edges were within about 0.8 eV, as often high as low. MgO's was about 3 eV too low, and that of an oxide of Al and Ti 1.5 eV too high. So a change in the barrier for electrons between insulators was no better than predicting none.", "caveats": ["By our own rule, a cell is partly crystallised if its cations' strongest Bragg peak is over half a perfect crystal's. Glassy ones have 0.15 to 0.4 of it, and some lie between.", "The hybrid's gaps of these glasses can miss those of real films by about 2 eV either way. Silica's is 9.9 eV against a measured 8.9 (Afanas'ev and Stesmans, 2000), and MgO's barriers on GaN are 2.3 eV for holes and 0.1 for electrons, against a measured 1.2 and 2.8 (Supardan and colleagues, 2019)."], "quench_ps": 14.1, "partly_crystallised": false, "strongest_bragg_peak_of_the_cations": 0.159, "barriers_ev": {"electrons": 1.759, "holes": 1.797}, "r2scan_gap_at_one_k_point_ev": 2.343, "largest_force_left_ev_angstrom": 0.185, "structure_from_learned_potential": {"lattice_angstrom": [[9.567, 5.524, 0.0], [-9.567, 5.524, 0.0], [0.0, 0.0, 45.9]], "sites_fractional": [["Ga", 0.0004, 0.5041, 0.6132], ["Ga", 0.159, 0.8303, 0.6091], ["Ga", 0.9955, 0.9983, 0.6118], ["Ga", 0.1626, 0.329, 0.6123], ["Ga", 0.3351, 0.6732, 0.6111], ["Ga", 0.3268, 0.1591, 0.6104], ["Ga", 0.4882, 0.4903, 0.6123], ["Ga", 0.6662, 0.8329, 0.6118], ["Ga", 0.5021, 0.0027, 0.6134], ["Ga", 0.6651, 0.3376, 0.6104], ["Ga", 0.8296, 0.6653, 0.6077], ["Ga", 0.8327, 0.1695, 0.6122], ["N", 0.166, 0.6673, 0.597], ["N", 0.3319, 0.9955, 0.5976], ["N", 0.1608, 0.1639, 0.5971], ["N", 0.3276, 0.4995, 0.5984], ["N", 0.5033, 0.8377, 0.5977], ["N", 0.4927, 0.3283, 0.5971], ["N", 0.6567, 0.6592, 0.5977], ["N", 0.8323, 0.0018, 0.5977], ["N", 0.6656, 0.1688, 0.5979], ["N", 0.8348, 0.5006, 0.5964], ["N", 0.9956, 0.835, 0.5957], ["N", 0.0009, 0.3375, 0.5987], ["Ga", 0.1663, 0.6661, 0.5547], ["Ga", 0.3341, 0.9996, 0.5549], ["Ga", 0.1656, 0.1663, 0.5548], ["Ga", 0.3325, 0.4998, 0.5553], ["Ga", 0.5008, 0.8345, 0.5551], ["Ga", 0.4991, 0.333, 0.5547], ["Ga", 0.6644, 0.6655, 0.5549], ["Ga", 0.8335, 0.0004, 0.5551], ["Ga", 0.6664, 0.1665, 0.5552], ["Ga", 0.8342, 0.4996, 0.5543], ["Ga", 0.9999, 0.8344, 0.5538], ["Ga", 0.0003, 0.3343, 0.5555], ["N", 0.0, 0.5, 0.5407], ["N", 0.1667, 0.8333, 0.5407], ["N", 0.0, 0.0, 0.5407], ["N", 0.1667, 0.3333, 0.5407], ["N", 0.3333, 0.6667, 0.5407], ["N", 0.3333, 0.1667, 0.5407], ["N", 0.5, 0.5, 0.5407], ["N", 0.6667, 0.8333, 0.5407], ["N", 0.5, 0.0, 0.5407], ["N", 0.6667, 0.3333, 0.5407], ["N", 0.8333, 0.6667, 0.5407], ["N", 0.8333, 0.1667, 0.5407], ["Ga", 0.0, 0.5, 0.4981], ["Ga", 0.1667, 0.8333, 0.4981], ["Ga", 0.0, 0.0, 0.4981], ["Ga", 0.1667, 0.3333, 0.4981], ["Ga", 0.3333, 0.6667, 0.4981], ["Ga", 0.3333, 0.1667, 0.4981], ["Ga", 0.5, 0.5, 0.4981], ["Ga", 0.6667, 0.8333, 0.4981], ["Ga", 0.5, 0.0, 0.4981], ["Ga", 0.6667, 0.3333, 0.4981], ["Ga", 0.8333, 0.6667, 0.4981], ["Ga", 0.8333, 0.1667, 0.4981], ["N", 0.1667, 0.6667, 0.4842], ["N", 0.3333, 1.0, 0.4842], ["N", 0.1667, 0.1667, 0.4842], ["N", 0.3333, 0.5, 0.4842], ["N", 0.5, 0.8333, 0.4842], ["N", 0.5, 0.3333, 0.4842], ["N", 0.6667, 0.6667, 0.4842], ["N", 0.8333, 1.0, 0.4842], ["N", 0.6667, 0.1667, 0.4842], ["N", 0.8333, 0.5, 0.4842], ["N", 0.0, 0.8333, 0.4842], ["N", 1.0, 0.3333, 0.4842], ["Ga", 0.1667, 0.6667, 0.4415], ["Ga", 0.3333, 1.0, 0.4415], ["Ga", 0.1667, 0.1667, 0.4415], ["Ga", 0.3333, 0.5, 0.4415], ["Ga", 0.5, 0.8333, 0.4415], ["Ga", 0.5, 0.3333, 0.4415], ["Ga", 0.6667, 0.6667, 0.4415], ["Ga", 0.8333, 1.0, 0.4415], ["Ga", 0.6667, 0.1667, 0.4415], ["Ga", 0.8333, 0.5, 0.4415], ["Ga", 0.0, 0.8333, 0.4415], ["Ga", 1.0, 0.3333, 0.4415], ["N", 0.0, 0.5, 0.4276], ["N", 0.1667, 0.8333, 0.4276], ["N", 0.0, 0.0, 0.4276], ["N", 0.1667, 0.3333, 0.4276], ["N", 0.3333, 0.6667, 0.4276], ["N", 0.3333, 0.1667, 0.4276], ["N", 0.5, 0.5, 0.4276], ["N", 0.6667, 0.8333, 0.4276], ["N", 0.5, 0.0, 0.4276], ["N", 0.6667, 0.3333, 0.4276], ["N", 0.8333, 0.6667, 0.4276], ["N", 0.8333, 0.1667, 0.4276], ["Ga", 0.0, 0.5, 0.3849], ["Ga", 0.1667, 0.8333, 0.3849], ["Ga", 0.0, 0.0, 0.3849], ["Ga", 0.1667, 0.3333, 0.3849], ["Ga", 0.3333, 0.6667, 0.3849], ["Ga", 0.3333, 0.1667, 0.3849], ["Ga", 0.5, 0.5, 0.3849], ["Ga", 0.6667, 0.8333, 0.3849], ["Ga", 0.5, 0.0, 0.3849], ["Ga", 0.6667, 0.3333, 0.3849], ["Ga", 0.8333, 0.6667, 0.3849], ["Ga", 0.8333, 0.1667, 0.3849], ["N", 0.1667, 0.6667, 0.371], ["N", 0.3333, 1.0, 0.371], ["N", 0.1667, 0.1667, 0.371], ["N", 0.3333, 0.5, 0.371], ["N", 0.5, 0.8333, 0.371], ["N", 0.5, 0.3333, 0.371], ["N", 0.6667, 0.6667, 0.371], ["N", 0.8333, 1.0, 0.371], ["N", 0.6667, 0.1667, 0.371], ["N", 0.8333, 0.5, 0.371], ["N", 0.0, 0.8333, 0.371], ["N", 1.0, 0.3333, 0.371], ["H", 0.3333, 1.0, 0.3488], ["H", 0.1667, 0.1667, 0.3488], ["H", 0.3333, 0.5, 0.3488], ["H", 0.5, 0.8333, 0.3488], ["H", 0.6667, 0.6667, 0.3488], ["H", 0.6667, 0.1667, 0.3488], ["H", 0.8333, 0.5, 0.3488], ["H", 0.0, 0.8333, 0.3488], ["H", 1.0, 0.3333, 0.3488], ["Ga", 0.0142, 0.5045, 0.9983], ["Ga", 0.1717, 0.8345, 0.0016], ["Ga", 0.0068, 0.9999, 0.9985], ["Ga", 0.1722, 0.332, 0.9992], ["Ga", 0.3403, 0.6725, 0.0013], ["Ga", 0.3349, 0.1642, 0.0011], ["Ga", 0.5025, 0.5009, 0.9987], ["Ga", 0.6688, 0.835, 0.0008], ["Ga", 0.5027, 0.0007, 0.0026], ["Ga", 0.672, 0.3349, 0.9998], ["Ga", 0.8407, 0.6633, 0.9978], ["Ga", 0.8448, 0.1694, 0.001], ["N", 0.1728, 0.6688, 0.015], ["N", 0.3367, 0.0006, 0.0156], ["N", 0.1692, 0.166, 0.0145], ["N", 0.3378, 0.5025, 0.0133], ["N", 0.5047, 0.8348, 0.016], ["N", 0.5037, 0.3347, 0.0133], ["N", 0.6732, 0.6658, 0.0123], ["N", 0.8395, 0.9989, 0.0135], ["N", 0.6744, 0.1697, 0.0138], ["N", 0.8426, 0.5, 0.0125], ["N", 0.0007, 0.831, 0.0133], ["N", 0.009, 0.3379, 0.0139], ["Ga", 0.1671, 0.6666, 0.0569], ["Ga", 0.3335, 1.0, 0.0574], ["Ga", 0.1665, 0.1665, 0.0565], ["Ga", 0.3338, 0.5001, 0.0561], ["Ga", 0.5004, 0.8331, 0.0575], ["Ga", 0.5004, 0.3337, 0.0562], ["Ga", 0.6678, 0.6662, 0.0557], ["Ga", 0.8345, 0.9997, 0.0563], ["Ga", 0.6681, 0.1675, 0.0565], ["Ga", 0.8353, 0.5005, 0.0557], ["Ga", 0.9995, 0.833, 0.056], ["Ga", 0.0017, 0.3348, 0.0563], ["N", 0.0, 0.5, 0.0705], ["N", 0.1667, 0.8333, 0.0705], ["N", 0.0, 0.0, 0.0705], ["N", 0.1667, 0.3333, 0.0705], ["N", 0.3333, 0.6667, 0.0705], ["N", 0.3333, 0.1667, 0.0705], ["N", 0.5, 0.5, 0.0705], ["N", 0.6667, 0.8333, 0.0705], ["N", 0.5, 0.0, 0.0705], ["N", 0.6667, 0.3333, 0.0705], ["N", 0.8333, 0.6667, 0.0705], ["N", 0.8333, 0.1667, 0.0705], ["Ga", 0.0, 0.5, 0.1132], ["Ga", 0.1667, 0.8333, 0.1132], ["Ga", 0.0, 0.0, 0.1132], ["Ga", 0.1667, 0.3333, 0.1132], ["Ga", 0.3333, 0.6667, 0.1132], ["Ga", 0.3333, 0.1667, 0.1132], ["Ga", 0.5, 0.5, 0.1132], ["Ga", 0.6667, 0.8333, 0.1132], ["Ga", 0.5, 0.0, 0.1132], ["Ga", 0.6667, 0.3333, 0.1132], ["Ga", 0.8333, 0.6667, 0.1132], ["Ga", 0.8333, 0.1667, 0.1132], ["N", 0.1667, 0.6667, 0.1271], ["N", 0.3333, 1.0, 0.1271], ["N", 0.1667, 0.1667, 0.1271], ["N", 0.3333, 0.5, 0.1271], ["N", 0.5, 0.8333, 0.1271], ["N", 0.5, 0.3333, 0.1271], ["N", 0.6667, 0.6667, 0.1271], ["N", 0.8333, 1.0, 0.1271], ["N", 0.6667, 0.1667, 0.1271], ["N", 0.8333, 0.5, 0.1271], ["N", 0.0, 0.8333, 0.1271], ["N", 1.0, 0.3333, 0.1271], ["Ga", 0.1667, 0.6667, 0.1697], ["Ga", 0.3333, 1.0, 0.1697], ["Ga", 0.1667, 0.1667, 0.1697], ["Ga", 0.3333, 0.5, 0.1697], ["Ga", 0.5, 0.8333, 0.1697], ["Ga", 0.5, 0.3333, 0.1697], ["Ga", 0.6667, 0.6667, 0.1697], ["Ga", 0.8333, 1.0, 0.1697], ["Ga", 0.6667, 0.1667, 0.1697], ["Ga", 0.8333, 0.5, 0.1697], ["Ga", 0.0, 0.8333, 0.1697], ["Ga", 1.0, 0.3333, 0.1697], ["N", 0.0, 0.5, 0.1837], ["N", 0.1667, 0.8333, 0.1837], ["N", 0.0, 0.0, 0.1837], ["N", 0.1667, 0.3333, 0.1837], ["N", 0.3333, 0.6667, 0.1837], ["N", 0.3333, 0.1667, 0.1837], ["N", 0.5, 0.5, 0.1837], ["N", 0.6667, 0.8333, 0.1837], ["N", 0.5, 0.0, 0.1837], ["N", 0.6667, 0.3333, 0.1837], ["N", 0.8333, 0.6667, 0.1837], ["N", 0.8333, 0.1667, 0.1837], ["Ga", 0.0, 0.5, 0.2263], ["Ga", 0.1667, 0.8333, 0.2263], ["Ga", 0.0, 0.0, 0.2263], ["Ga", 0.1667, 0.3333, 0.2263], ["Ga", 0.3333, 0.6667, 0.2263], ["Ga", 0.3333, 0.1667, 0.2263], ["Ga", 0.5, 0.5, 0.2263], ["Ga", 0.6667, 0.8333, 0.2263], ["Ga", 0.5, 0.0, 0.2263], ["Ga", 0.6667, 0.3333, 0.2263], ["Ga", 0.8333, 0.6667, 0.2263], ["Ga", 0.8333, 0.1667, 0.2263], ["N", 0.1667, 0.6667, 0.2403], ["N", 0.3333, 1.0, 0.2403], ["N", 0.1667, 0.1667, 0.2403], ["N", 0.3333, 0.5, 0.2403], ["N", 0.5, 0.8333, 0.2403], ["N", 0.5, 0.3333, 0.2403], ["N", 0.6667, 0.6667, 0.2403], ["N", 0.8333, 1.0, 0.2403], ["N", 0.6667, 0.1667, 0.2403], ["N", 0.8333, 0.5, 0.2403], ["N", 0.0, 0.8333, 0.2403], ["N", 1.0, 0.3333, 0.2403], ["H", 0.3333, 1.0, 0.2625], ["H", 0.1667, 0.1667, 0.2625], ["H", 0.3333, 0.5, 0.2625], ["H", 0.5, 0.8333, 0.2625], ["H", 0.6667, 0.6667, 0.2625], ["H", 0.6667, 0.1667, 0.2625], ["H", 0.8333, 0.5, 0.2625], ["H", 0.0, 0.8333, 0.2625], ["H", 1.0, 0.3333, 0.2625], ["O", 0.6194, 0.5285, 0.7597], ["Be", 0.6494, 0.4301, 0.8133], ["Y", 0.3132, 0.5073, 0.9325], ["O", 0.0393, 0.003, 0.9585], ["Be", 0.7673, 0.4738, 0.9381], ["O", 0.8354, 0.6375, 0.9556], ["Be", 0.2048, 0.7033, 0.9499], ["O", 0.0937, 0.6623, 0.8091], ["O", 0.6617, 0.1493, 0.8459], ["Be", 0.8721, 0.024, 0.7425], ["O", 0.1853, 0.3262, 0.9595], ["Be", 0.4706, 0.4691, 0.7758], ["O", 0.4877, 0.388, 0.8068], ["O", 0.1414, 0.5708, 0.765], ["O", 0.7866, 0.766, 0.6947], ["O", 0.4484, 0.4477, 0.6532], ["Be", 0.3073, 0.2787, 0.663], ["O", 0.6746, 0.9069, 0.8119], ["O", 0.3617, 0.2372, 0.8535], ["Be", 0.1179, 0.294, 0.8101], ["O", 0.6796, 0.4393, 0.8482], ["Be", 0.1511, 0.7084, 0.7782], ["Y", 0.6825, 0.7465, 0.7766], ["O", 0.9459, 0.7532, 0.8763], ["O", 0.4524, 0.8785, 0.7146], ["Be", 0.5854, 0.004, 0.8599], ["Be", 0.0261, 0.5425, 0.6878], ["Be", 0.319, 0.1186, 0.6996], ["Y", 0.6572, 0.5267, 0.6766], ["Y", 0.3614, 0.9451, 0.9059], ["O", 0.6394, 0.7031, 0.8378], ["O", 0.8724, 0.1768, 0.9613], ["Y", 0.7435, 0.3343, 0.8797], ["Y", 0.9959, 0.3738, 0.7439], ["O", 0.8927, 0.9514, 0.8525], ["Be", 0.9994, 0.1078, 0.8511], ["O", 0.5487, 0.1754, 0.9067], ["Y", 0.2928, 0.5169, 0.6787], ["Y", 0.9809, 0.1608, 0.6831], ["O", 0.423, 0.9347, 0.8612], ["O", 0.215, 0.2373, 0.8044], ["Be", 0.7824, 0.984, 0.8916], ["O", 0.4522, 0.1199, 0.7109], ["O", 0.8315, 0.8831, 0.906], ["O", 0.6336, 0.8227, 0.9614], ["O", 0.6732, 0.3886, 0.7068], ["Be", 0.3459, 0.3297, 0.8268], ["O", 0.6989, 0.8291, 0.6508], ["O", 0.8711, 0.7494, 0.7604], ["Y", 0.9799, 0.833, 0.7199], ["Y", 0.6316, 0.8434, 0.6962], ["Be", 0.7867, 0.5843, 0.7648], ["O", 0.7101, 0.9023, 0.7446], ["Y", 0.9259, 0.619, 0.8389], ["Y", 0.4679, 0.1555, 0.825], ["O", 0.3567, 0.1201, 0.7781], ["Y", 0.6813, 0.69, 0.9342], ["Be", 0.9765, 0.6725, 0.6606], ["Be", 0.8107, 0.4207, 0.7847], ["O", 0.317, 0.2613, 0.6978], ["Be", 0.5442, 0.7593, 0.8242], ["O", 0.9228, 0.3803, 0.7924], ["Be", 0.1861, 0.0179, 0.9485], ["O", 0.4424, 0.5977, 0.785], ["O", 0.9816, 0.2059, 0.829], ["O", 0.3475, 0.6966, 0.651], ["O", 0.0739, 0.543, 0.9591], ["Be", 0.268, 0.245, 0.8779], ["O", 0.9894, 0.9757, 0.6546], ["O", 0.4956, 0.5018, 0.9577], ["O", 0.3814, 0.9448, 0.8082], ["Y", 0.7764, 0.1565, 0.8038], ["O", 0.107, 0.1921, 0.8757], ["O", 0.8273, 0.1307, 0.9026], ["Y", 0.3112, 0.8495, 0.6767], ["O", 0.5051, 0.0125, 0.6539], ["O", 0.1961, 0.7211, 0.915], ["O", 0.6689, 0.3364, 0.9591], ["O", 0.1009, 0.4086, 0.9114], ["O", 0.2457, 0.8363, 0.7597], ["O", 0.7532, 0.0823, 0.7051], ["O", 0.1883, 0.9703, 0.695], ["Be", 0.4887, 0.021, 0.7274], ["O", 0.8428, 0.1851, 0.6518], ["Be", 0.2722, 0.3147, 0.7249], ["O", 0.4593, 0.6316, 0.7096], ["O", 0.1673, 0.4539, 0.812], ["Be", 0.2955, 0.2193, 0.779], ["O", 0.3254, 0.1383, 0.9614], ["O", 0.3913, 0.7153, 0.8291], ["O", 0.8289, 0.471, 0.7507], ["O", 0.9491, 0.4562, 0.859], ["O", 0.98, 0.0329, 0.7217], ["O", 0.3424, 0.4587, 0.8432], ["O", 0.9415, 0.6301, 0.6965], ["Be", 0.7162, 0.0672, 0.7392], ["Y", 0.0245, 0.7607, 0.9217], ["Be", 0.0766, 0.5118, 0.7982], ["O", 0.127, 0.8295, 0.6497], ["O", 0.5239, 0.8881, 0.9173], ["Be", 0.5047, 0.8461, 0.9513], ["O", 0.3502, 0.7027, 0.9601], ["O", 0.6502, 0.9095, 0.8699], ["O", 0.1866, 0.9832, 0.9153], ["O", 0.6028, 0.0991, 0.7507], ["Y", 0.6818, 0.2111, 0.6778], ["O", 0.8436, 0.6828, 0.6481], ["Y", 0.5561, 0.2889, 0.7485], ["Be", 0.8346, 0.4733, 0.7152], ["O", 0.3493, 0.3542, 0.9025], ["O", 0.6657, 0.4881, 0.9111], ["O", 0.5146, 0.6541, 0.9011], ["Y", 0.3371, 0.6864, 0.741], ["Y", 0.4757, 0.3045, 0.933], ["Y", 0.1075, 0.3988, 0.8626], ["O", 0.0125, 0.5521, 0.6523], ["Be", 0.0137, 0.4605, 0.9296], ["Be", 0.8329, 0.8193, 0.6613], ["Be", 0.3236, 0.9641, 0.7796], ["Be", 0.1439, 0.9814, 0.6618], ["Y", 0.0195, 0.1688, 0.9297], ["O", 0.189, 0.6246, 0.7011], ["O", 0.3546, 0.3323, 0.7542], ["O", 0.2812, 0.1325, 0.6498], ["Y", 0.535, 0.5108, 0.8677], ["O", 0.6689, 0.3648, 0.6496], ["O", 0.8681, 0.4341, 0.9209], ["O", 0.1735, 0.8277, 0.9618], ["O", 0.656, 0.2905, 0.7953], ["O", 0.5118, 0.9881, 0.9632], ["Y", 0.688, 0.1408, 0.9375], ["O", 0.7931, 0.5482, 0.7995], ["O", 0.1715, 0.3079, 0.6537], ["O", 0.1566, 0.352, 0.7177], ["Be", 0.8992, 0.8603, 0.878], ["Be", 0.3352, 0.5585, 0.8159], ["Be", 0.375, 0.8451, 0.8317], ["O", 0.9147, 0.3919, 0.7024], ["Be", 0.7345, 0.8722, 0.8419], ["Be", 0.5463, 0.8032, 0.8941], ["O", 0.8678, 0.1475, 0.7588]]}, "structure_after_r2scan": {"lattice_angstrom": [[9.567, 5.524, 0.0], [-9.567, 5.524, 0.0], [0.0, 0.0, 45.9]], "sites_fractional": [["Ga", 0.0013, 0.5058, 0.6135], ["Ga", 0.1616, 0.832, 0.6096], ["Ga", 0.9977, 0.9998, 0.6121], ["Ga", 0.1638, 0.3301, 0.6123], ["Ga", 0.3359, 0.6751, 0.6111], ["Ga", 0.3285, 0.1609, 0.6105], ["Ga", 0.4894, 0.4915, 0.6123], ["Ga", 0.668, 0.834, 0.6125], ["Ga", 0.5033, 0.004, 0.6142], ["Ga", 0.6665, 0.3392, 0.6105], ["Ga", 0.8321, 0.6675, 0.6081], ["Ga", 0.8345, 0.1712, 0.6125], ["N", 0.1667, 0.6686, 0.597], ["N", 0.3338, 0.9972, 0.5978], ["N", 0.1624, 0.1652, 0.5971], ["N", 0.3289, 0.5012, 0.5985], ["N", 0.5053, 0.8394, 0.5981], ["N", 0.494, 0.3298, 0.5971], ["N", 0.6587, 0.6608, 0.5981], ["N", 0.8338, 0.0029, 0.5981], ["N", 0.6669, 0.17, 0.5983], ["N", 0.8363, 0.5026, 0.5965], ["N", 0.998, 0.8369, 0.5959], ["N", 0.0023, 0.3391, 0.5988], ["Ga", 0.1663, 0.6663, 0.5548], ["Ga", 0.3343, 0.9997, 0.5551], ["Ga", 0.1656, 0.1664, 0.5548], ["Ga", 0.3326, 0.5, 0.5553], ["Ga", 0.5013, 0.835, 0.5554], ["Ga", 0.4993, 0.3331, 0.5547], ["Ga", 0.6647, 0.6657, 0.5551], ["Ga", 0.8337, 0.0006, 0.5554], ["Ga", 0.6664, 0.1665, 0.5555], ["Ga", 0.8344, 0.4999, 0.5545], ["Ga", 0.0002, 0.8347, 0.554], ["Ga", 0.0005, 0.3347, 0.5556], ["N", 0.0, 0.5, 0.5407], ["N", 0.1667, 0.8333, 0.5407], ["N", 0.0, 0.0, 0.5407], ["N", 0.1667, 0.3333, 0.5407], ["N", 0.3333, 0.6667, 0.5407], ["N", 0.3333, 0.1667, 0.5407], ["N", 0.5, 0.5, 0.5407], ["N", 0.6667, 0.8333, 0.5407], ["N", 0.5, 0.0, 0.5407], ["N", 0.6667, 0.3333, 0.5407], ["N", 0.8333, 0.6667, 0.5407], ["N", 0.8333, 0.1667, 0.5407], ["Ga", 0.0, 0.5, 0.4981], ["Ga", 0.1667, 0.8333, 0.4981], ["Ga", 0.0, 0.0, 0.4981], ["Ga", 0.1667, 0.3333, 0.4981], ["Ga", 0.3333, 0.6667, 0.4981], ["Ga", 0.3333, 0.1667, 0.4981], ["Ga", 0.5, 0.5, 0.4981], ["Ga", 0.6667, 0.8333, 0.4981], ["Ga", 0.5, 0.0, 0.4981], ["Ga", 0.6667, 0.3333, 0.4981], ["Ga", 0.8333, 0.6667, 0.4981], ["Ga", 0.8333, 0.1667, 0.4981], ["N", 0.1667, 0.6667, 0.4842], ["N", 0.3333, 1.0, 0.4842], ["N", 0.1667, 0.1667, 0.4842], ["N", 0.3333, 0.5, 0.4842], ["N", 0.5, 0.8333, 0.4842], ["N", 0.5, 0.3333, 0.4842], ["N", 0.6667, 0.6667, 0.4842], ["N", 0.8333, 1.0, 0.4842], ["N", 0.6667, 0.1667, 0.4842], ["N", 0.8333, 0.5, 0.4842], ["N", 0.0, 0.8333, 0.4842], ["N", 1.0, 0.3333, 0.4842], ["Ga", 0.1667, 0.6667, 0.4415], ["Ga", 0.3333, 1.0, 0.4415], ["Ga", 0.1667, 0.1667, 0.4415], ["Ga", 0.3333, 0.5, 0.4415], ["Ga", 0.5, 0.8333, 0.4415], ["Ga", 0.5, 0.3333, 0.4415], ["Ga", 0.6667, 0.6667, 0.4415], ["Ga", 0.8333, 1.0, 0.4415], ["Ga", 0.6667, 0.1667, 0.4415], ["Ga", 0.8333, 0.5, 0.4415], ["Ga", 0.0, 0.8333, 0.4415], ["Ga", 1.0, 0.3333, 0.4415], ["N", 0.0, 0.5, 0.4276], ["N", 0.1667, 0.8333, 0.4276], ["N", 0.0, 0.0, 0.4276], ["N", 0.1667, 0.3333, 0.4276], ["N", 0.3333, 0.6667, 0.4276], ["N", 0.3333, 0.1667, 0.4276], ["N", 0.5, 0.5, 0.4276], ["N", 0.6667, 0.8333, 0.4276], ["N", 0.5, 0.0, 0.4276], ["N", 0.6667, 0.3333, 0.4276], ["N", 0.8333, 0.6667, 0.4276], ["N", 0.8333, 0.1667, 0.4276], ["Ga", 0.0, 0.5, 0.3849], ["Ga", 0.1667, 0.8333, 0.3849], ["Ga", 0.0, 0.0, 0.3849], ["Ga", 0.1667, 0.3333, 0.3849], ["Ga", 0.3333, 0.6667, 0.3849], ["Ga", 0.3333, 0.1667, 0.3849], ["Ga", 0.5, 0.5, 0.3849], ["Ga", 0.6667, 0.8333, 0.3849], ["Ga", 0.5, 0.0, 0.3849], ["Ga", 0.6667, 0.3333, 0.3849], ["Ga", 0.8333, 0.6667, 0.3849], ["Ga", 0.8333, 0.1667, 0.3849], ["N", 0.1667, 0.6667, 0.371], ["N", 0.3333, 1.0, 0.371], ["N", 0.1667, 0.1667, 0.371], ["N", 0.3333, 0.5, 0.371], ["N", 0.5, 0.8333, 0.371], ["N", 0.5, 0.3333, 0.371], ["N", 0.6667, 0.6667, 0.371], ["N", 0.8333, 1.0, 0.371], ["N", 0.6667, 0.1667, 0.371], ["N", 0.8333, 0.5, 0.371], ["N", 0.0, 0.8333, 0.371], ["N", 1.0, 0.3333, 0.371], ["H", 0.3333, 1.0, 0.3488], ["H", 0.1667, 0.1667, 0.3488], ["H", 0.3333, 0.5, 0.3488], ["H", 0.5, 0.8333, 0.3488], ["H", 0.6667, 0.6667, 0.3488], ["H", 0.6667, 0.1667, 0.3488], ["H", 0.8333, 0.5, 0.3488], ["H", 0.0, 0.8333, 0.3488], ["H", 1.0, 0.3333, 0.3488], ["Ga", 0.0093, 0.5031, 0.9983], ["Ga", 0.1682, 0.8333, 0.0016], ["Ga", 0.0024, 0.9965, 0.9987], ["Ga", 0.1683, 0.3289, 0.9987], ["Ga", 0.3364, 0.6713, 0.0006], ["Ga", 0.3305, 0.161, 0.0012], ["Ga", 0.4973, 0.4998, 0.9979], ["Ga", 0.6639, 0.8327, 0.0001], ["Ga", 0.5003, 0.9994, 0.0022], ["Ga", 0.6656, 0.3332, 0.9999], ["Ga", 0.8352, 0.6611, 0.9973], ["Ga", 0.8401, 0.1663, 0.9999], ["N", 0.1693, 0.6673, 0.0147], ["N", 0.3342, 0.9985, 0.0156], ["N", 0.1651, 0.1635, 0.0144], ["N", 0.3332, 0.5008, 0.0128], ["N", 0.501, 0.8329, 0.0157], ["N", 0.498, 0.3336, 0.0132], ["N", 0.6688, 0.664, 0.0119], ["N", 0.8353, 0.9969, 0.0131], ["N", 0.6718, 0.1691, 0.0135], ["N", 0.8378, 0.4983, 0.0123], ["N", 0.9967, 0.8278, 0.0134], ["N", 0.0046, 0.3352, 0.0131], ["Ga", 0.167, 0.6665, 0.0568], ["Ga", 0.3334, 0.9998, 0.0574], ["Ga", 0.166, 0.1663, 0.0565], ["Ga", 0.3332, 0.4999, 0.0559], ["Ga", 0.4999, 0.8329, 0.0573], ["Ga", 0.4996, 0.3338, 0.0561], ["Ga", 0.6672, 0.666, 0.0555], ["Ga", 0.8339, 0.9995, 0.0561], ["Ga", 0.6679, 0.1674, 0.0563], ["Ga", 0.8347, 0.5004, 0.0557], ["Ga", 0.9988, 0.8325, 0.0561], ["Ga", 0.0011, 0.3342, 0.0559], ["N", 0.0, 0.5, 0.0705], ["N", 0.1667, 0.8333, 0.0705], ["N", 0.0, 0.0, 0.0705], ["N", 0.1667, 0.3333, 0.0705], ["N", 0.3333, 0.6667, 0.0705], ["N", 0.3333, 0.1667, 0.0705], ["N", 0.5, 0.5, 0.0705], ["N", 0.6667, 0.8333, 0.0705], ["N", 0.5, 0.0, 0.0705], ["N", 0.6667, 0.3333, 0.0705], ["N", 0.8333, 0.6667, 0.0705], ["N", 0.8333, 0.1667, 0.0705], ["Ga", 0.0, 0.5, 0.1132], ["Ga", 0.1667, 0.8333, 0.1132], ["Ga", 0.0, 0.0, 0.1132], ["Ga", 0.1667, 0.3333, 0.1132], ["Ga", 0.3333, 0.6667, 0.1132], ["Ga", 0.3333, 0.1667, 0.1132], ["Ga", 0.5, 0.5, 0.1132], ["Ga", 0.6667, 0.8333, 0.1132], ["Ga", 0.5, 0.0, 0.1132], ["Ga", 0.6667, 0.3333, 0.1132], ["Ga", 0.8333, 0.6667, 0.1132], ["Ga", 0.8333, 0.1667, 0.1132], ["N", 0.1667, 0.6667, 0.1271], ["N", 0.3333, 1.0, 0.1271], ["N", 0.1667, 0.1667, 0.1271], ["N", 0.3333, 0.5, 0.1271], ["N", 0.5, 0.8333, 0.1271], ["N", 0.5, 0.3333, 0.1271], ["N", 0.6667, 0.6667, 0.1271], ["N", 0.8333, 1.0, 0.1271], ["N", 0.6667, 0.1667, 0.1271], ["N", 0.8333, 0.5, 0.1271], ["N", 0.0, 0.8333, 0.1271], ["N", 1.0, 0.3333, 0.1271], ["Ga", 0.1667, 0.6667, 0.1697], ["Ga", 0.3333, 1.0, 0.1697], ["Ga", 0.1667, 0.1667, 0.1697], ["Ga", 0.3333, 0.5, 0.1697], ["Ga", 0.5, 0.8333, 0.1697], ["Ga", 0.5, 0.3333, 0.1697], ["Ga", 0.6667, 0.6667, 0.1697], ["Ga", 0.8333, 1.0, 0.1697], ["Ga", 0.6667, 0.1667, 0.1697], ["Ga", 0.8333, 0.5, 0.1697], ["Ga", 0.0, 0.8333, 0.1697], ["Ga", 1.0, 0.3333, 0.1697], ["N", 0.0, 0.5, 0.1837], ["N", 0.1667, 0.8333, 0.1837], ["N", 0.0, 0.0, 0.1837], ["N", 0.1667, 0.3333, 0.1837], ["N", 0.3333, 0.6667, 0.1837], ["N", 0.3333, 0.1667, 0.1837], ["N", 0.5, 0.5, 0.1837], ["N", 0.6667, 0.8333, 0.1837], ["N", 0.5, 0.0, 0.1837], ["N", 0.6667, 0.3333, 0.1837], ["N", 0.8333, 0.6667, 0.1837], ["N", 0.8333, 0.1667, 0.1837], ["Ga", 0.0, 0.5, 0.2263], ["Ga", 0.1667, 0.8333, 0.2263], ["Ga", 0.0, 0.0, 0.2263], ["Ga", 0.1667, 0.3333, 0.2263], ["Ga", 0.3333, 0.6667, 0.2263], ["Ga", 0.3333, 0.1667, 0.2263], ["Ga", 0.5, 0.5, 0.2263], ["Ga", 0.6667, 0.8333, 0.2263], ["Ga", 0.5, 0.0, 0.2263], ["Ga", 0.6667, 0.3333, 0.2263], ["Ga", 0.8333, 0.6667, 0.2263], ["Ga", 0.8333, 0.1667, 0.2263], ["N", 0.1667, 0.6667, 0.2403], ["N", 0.3333, 1.0, 0.2403], ["N", 0.1667, 0.1667, 0.2403], ["N", 0.3333, 0.5, 0.2403], ["N", 0.5, 0.8333, 0.2403], ["N", 0.5, 0.3333, 0.2403], ["N", 0.6667, 0.6667, 0.2403], ["N", 0.8333, 1.0, 0.2403], ["N", 0.6667, 0.1667, 0.2403], ["N", 0.8333, 0.5, 0.2403], ["N", 0.0, 0.8333, 0.2403], ["N", 1.0, 0.3333, 0.2403], ["H", 0.3333, 1.0, 0.2625], ["H", 0.1667, 0.1667, 0.2625], ["H", 0.3333, 0.5, 0.2625], ["H", 0.5, 0.8333, 0.2625], ["H", 0.6667, 0.6667, 0.2625], ["H", 0.6667, 0.1667, 0.2625], ["H", 0.8333, 0.5, 0.2625], ["H", 0.0, 0.8333, 0.2625], ["H", 1.0, 0.3333, 0.2625], ["O", 0.6168, 0.5384, 0.7589], ["Be", 0.6275, 0.4331, 0.8121], ["Y", 0.296, 0.5007, 0.931], ["O", 0.029, 0.992, 0.9586], ["Be", 0.7479, 0.4654, 0.9381], ["O", 0.8218, 0.6322, 0.9548], ["Be", 0.1965, 0.7016, 0.9494], ["O", 0.0655, 0.6628, 0.8099], ["O", 0.6351, 0.1476, 0.8427], ["Be", 0.8907, 0.037, 0.7431], ["O", 0.1768, 0.3177, 0.9588], ["Be", 0.4709, 0.491, 0.7751], ["O", 0.4685, 0.4039, 0.806], ["O", 0.1424, 0.5817, 0.7681], ["O", 0.797, 0.7752, 0.6957], ["O", 0.4508, 0.4507, 0.6533], ["Be", 0.3116, 0.2827, 0.6633], ["O", 0.6494, 0.9068, 0.8091], ["O", 0.3358, 0.2339, 0.8503], ["Be", 0.0843, 0.2928, 0.8121], ["O", 0.6535, 0.4392, 0.8469], ["Be", 0.123, 0.7116, 0.7785], ["Y", 0.6974, 0.7654, 0.7778], ["O", 0.9048, 0.7436, 0.8804], ["O", 0.4506, 0.88, 0.7191], ["Be", 0.5618, 0.0003, 0.856], ["Be", 0.0274, 0.5471, 0.6886], ["Be", 0.3251, 0.1224, 0.7011], ["Y", 0.6615, 0.5356, 0.6761], ["Y", 0.3487, 0.9409, 0.9043], ["O", 0.6076, 0.695, 0.8337], ["O", 0.8602, 0.1668, 0.9597], ["Y", 0.7061, 0.3308, 0.8795], ["Y", 0.996, 0.3855, 0.7447], ["O", 0.8622, 0.9285, 0.849], ["Be", 0.9714, 0.0847, 0.8483], ["O", 0.5253, 0.1689, 0.9068], ["Y", 0.2924, 0.5212, 0.6781], ["Y", 0.987, 0.1646, 0.6836], ["O", 0.3987, 0.9332, 0.8578], ["O", 0.1946, 0.2585, 0.8023], ["Be", 0.7602, 0.9984, 0.8894], ["O", 0.4574, 0.125, 0.7139], ["O", 0.8144, 0.9068, 0.9052], ["O", 0.6236, 0.8161, 0.9608], ["O", 0.673, 0.3977, 0.7066], ["Be", 0.3229, 0.3365, 0.8255], ["O", 0.7021, 0.829, 0.6516], ["O", 0.8724, 0.7538, 0.7614], ["Y", 0.0009, 0.8407, 0.7235], ["Y", 0.6406, 0.8458, 0.6977], ["Be", 0.7816, 0.5907, 0.7648], ["O", 0.7281, 0.9173, 0.7447], ["Y", 0.8989, 0.6231, 0.84], ["Y", 0.4415, 0.1499, 0.8226], ["O", 0.329, 0.1273, 0.7777], ["Y", 0.6696, 0.6874, 0.9326], ["Be", 0.982, 0.6786, 0.6611], ["Be", 0.7952, 0.4235, 0.7849], ["O", 0.3184, 0.2632, 0.6986], ["Be", 0.5011, 0.7269, 0.8138], ["O", 0.9045, 0.3787, 0.7921], ["Be", 0.1773, 0.0001, 0.9495], ["O", 0.4631, 0.6391, 0.7808], ["O", 0.9469, 0.1852, 0.8281], ["O", 0.3462, 0.7005, 0.6509], ["O", 0.0611, 0.5428, 0.9586], ["Be", 0.2428, 0.2419, 0.8754], ["O", 0.9951, 0.9804, 0.6548], ["O", 0.4842, 0.5007, 0.9567], ["O", 0.3459, 0.9357, 0.8042], ["Y", 0.7444, 0.1471, 0.7993], ["O", 0.0774, 0.1677, 0.8743], ["O", 0.8158, 0.1533, 0.8967], ["Y", 0.3154, 0.8518, 0.6787], ["O", 0.5071, 0.0164, 0.6549], ["O", 0.1853, 0.7174, 0.9146], ["O", 0.6488, 0.3317, 0.9595], ["O", 0.0782, 0.3945, 0.9129], ["O", 0.1722, 0.8419, 0.7592], ["O", 0.7572, 0.086, 0.7047], ["O", 0.1985, 0.9749, 0.695], ["Be", 0.4996, 0.0289, 0.7304], ["O", 0.8481, 0.1906, 0.6521], ["Be", 0.2685, 0.3204, 0.7244], ["O", 0.4605, 0.6346, 0.7089], ["O", 0.1228, 0.4489, 0.8204], ["Be", 0.2824, 0.2394, 0.7784], ["O", 0.315, 0.1288, 0.9617], ["O", 0.3611, 0.7086, 0.8271], ["O", 0.8241, 0.479, 0.751], ["O", 0.9129, 0.4586, 0.8612], ["O", 0.9979, 0.0425, 0.7226], ["O", 0.3129, 0.4524, 0.8464], ["O", 0.9477, 0.6377, 0.6971], ["Be", 0.7298, 0.0726, 0.7391], ["Y", 0.0123, 0.7531, 0.922], ["Be", 0.0539, 0.5153, 0.8008], ["O", 0.1334, 0.8333, 0.6501], ["O", 0.5135, 0.8877, 0.9162], ["Be", 0.4994, 0.847, 0.9504], ["O", 0.3408, 0.7012, 0.9594], ["O", 0.63, 0.9121, 0.8677], ["O", 0.1733, 0.9743, 0.9151], ["O", 0.6186, 0.1054, 0.753], ["Y", 0.6886, 0.2182, 0.6781], ["O", 0.8498, 0.6885, 0.6485], ["Y", 0.5494, 0.3058, 0.7476], ["Be", 0.8338, 0.4812, 0.7156], ["O", 0.3259, 0.3441, 0.9015], ["O", 0.6471, 0.477, 0.9107], ["O", 0.5049, 0.6547, 0.8998], ["Y", 0.3419, 0.679, 0.7423], ["Y", 0.4523, 0.2981, 0.9328], ["Y", 0.0215, 0.3467, 0.8669], ["O", 0.0138, 0.5545, 0.6528], ["Be", 0.9918, 0.4472, 0.931], ["Be", 0.8408, 0.8252, 0.6626], ["Be", 0.2744, 0.9652, 0.7781], ["Be", 0.1506, 0.9856, 0.6622], ["Y", 0.007, 0.1526, 0.9296], ["O", 0.1894, 0.6262, 0.702], ["O", 0.3515, 0.3527, 0.7538], ["O", 0.2856, 0.1376, 0.65], ["Y", 0.5148, 0.5118, 0.8658], ["O", 0.6722, 0.3691, 0.6496], ["O", 0.8432, 0.4138, 0.9223], ["O", 0.167, 0.8302, 0.9616], ["O", 0.6324, 0.2961, 0.7937], ["O", 0.5126, 0.9897, 0.9629], ["Y", 0.681, 0.1531, 0.937], ["O", 0.7764, 0.5498, 0.7996], ["O", 0.1749, 0.3112, 0.6538], ["O", 0.1546, 0.3588, 0.7169], ["Be", 0.8712, 0.8615, 0.8783], ["Be", 0.2742, 0.5491, 0.8299], ["Be", 0.3463, 0.8409, 0.8286], ["O", 0.9121, 0.3979, 0.7033], ["Be", 0.6958, 0.8617, 0.8392], ["Be", 0.5351, 0.8038, 0.8928], ["O", 0.8821, 0.1603, 0.758]]}, "definitions": "The barrier for holes is the channel's valence edge less the insulator's, and that for electrons is the insulator's conduction edge less the channel's. By our own rule, the glass's valence edge passes over one filled level for every 20 anions, which in oxides usually puts it 0.2 to 0.7 eV under the highest, and with nitrogen can put it further. Its conduction edge passes over up to as many empty levels that are spread over fewer than ten atoms.", "run_times": ["r²SCAN and HSE06 on the channel's crystal (4 atoms): 11 s on 16 vCPUs (Intel Xeon).", "melt, quench and vibrations of the glass with PET-MAD, 6 runs (121 atoms): 1,148 to 1,803 s each on 4 vCPUs (AMD EPYC, Intel Xeon).", "r²SCAN relaxation of the glass in the DFT code, 6 runs (121 atoms): 194 to 363 s each on 16 vCPUs (Intel Xeon).", "levels of the glass in the DFT code, once with HSE06 and twice with dielectric-dependent PBE0, 6 runs (121 atoms): 228 to 395 s each on 16 vCPUs (Intel Xeon).", "melt and quench of the insulator on the channel with PET-MAD, 10 runs (309 atoms): 752 to 1,524 s each on 16 vCPUs (AMD EPYC, Intel Xeon).", "r²SCAN relaxation of the stack in the DFT code, 10 runs (399 atoms): 554 to 1,122 s each on 16 vCPUs (Intel Xeon)."]}